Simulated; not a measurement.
{"formula": "Zr2Be2Cd", "space_group": "Cmmm", "property": "optical response and colour of a metal", "method": {"name": "r²SCAN", "program": "dft", "known_error": "In our tests on 21 metals, its reflectance near 633 nm missed the measured one by 4 percentage points in the median, but by 19 to 28 in copper, TiN and AuAl₂, and in an earlier test by 38 in VN."}, "notes": ["The spectrum is that of independent particles, without local fields or spin–orbit coupling. The free electrons' damping isn't calculated, but taken as 0.1 eV. The transitions between bands are smeared by 0.1 eV, and their lifetimes, which would smooth peaks and dips, are left out.", "A reflectance is a flat surface's at normal incidence, and the colour is that of its mirror reflection in daylight. They and ε are means over polarisations. The film is free-standing and has that mean ε, and the sunlight is AM1.5G. The sphere is far smaller than the wavelength, and a value for a range is a mean over photon energy.", "The lowest plasmon is taken as the first energy at which ε₁ rises through zero with an ε₂ under 2, or under 5 if that zero is sharp. The strongest peak of energy loss can lie far higher."], "values": {"unscreened_plasma_energy_of_free_electrons_eV": 3.54, "least_unscreened_plasma_energy_over_polarisations_eV": 2.08, "polarisation_of_plasmon_and_onset": "along a", "lowest_plasmon_eV": 6.74, "interband_onset_eV": null, "reflectance_percent": {"450 nm": 52, "550 nm": 52, "633 nm": 52, "650 nm": 52}, "permittivity_at_633_nm": {"ε1": 0.24, "ε2": 18}, "interband_ε2": {"0.5 eV": 53, "0.75 eV": 32, "1 eV": 27, "1.25 eV": 25, "1.5 eV": 24, "2 eV": 18, "3 eV": 11, "5 eV": 9.7}, "colour_CIELAB": {"L*": 77, "a*": 0, "b*": 0, "C*": 0}, "sunlight_absorbed_by_an_opaque_piece_percent": 44, "daylight_through_a_10_nm_film_percent": 25, "width_of_hyperbolic_range_eV": 0.0, "absorption_of_a_small_sphere_in_water_um2_per_um3": {"400 to 700 nm": 17, "700 to 1350 nm": 6.0}, "mean_interband_ε2_from_800_to_2500_nm": 30}, "structure": {"cell": {"a": 3.428, "b": 12.61, "c": 3.885}, "sites": [["Zr", "4i", 0, 0.1432, 0], ["Be", "4j", 0, 0.298, 0.5], ["Cd", "2c", 0.5, 0, 0.5]], "relaxed_in": "r²SCAN", "starting_structure": "a calculated one from the Alexandria database"}, "ground_state": {"method": "r²SCAN", "program": "dft", "energy_above_hull_meV_per_atom": 12, "magnetic_order": "none"}, "notes_on_the_results": {"notes": ["The free electrons' plasma energy is 3.54 eV (4.8 along a, 2.1 along b and 3.2 along c). The plasmon is given for light polarised along a, where the crystal conducts best. That polarisation's ε₁ first rises through zero at 2.20 eV, but with an ε₂ of 16 that is too damped to count as a plasmon. The lowest zero that is sharp, or has little loss, is the plasmon at 6.74 eV. By axis, the lowest plasmons are: 6.74 eV (a zero at 2.20 eV is too damped) along a, none under 8 eV (a zero at 0.16 eV is too damped) along b and 7.50 eV (a zero at 1.58 eV is too damped) along c.", "Up to 8 eV, the mean ε₂ of the transitions between bands has a local peak of 9.7 at 5.1 eV. For light polarised along a, the ε₂ of the transitions between bands is already over 1 at 0.3 eV, the lowest energy that is looked at, so no onset is given. A clear window, in which it stays under 1 just above the plasmon, is looked for only where the plasmon lies under 5 eV.", "At 633 nm, by axis, ε is −3.5 + 17i along a, −1.8 + 26i along b and 6.1 + 13i along c. Depending on the polarisation, it reflects 55% along a, 59% along b and 41% along c, a contrast of 18 points.", "Between 0.5 and 5 eV, a small sphere of it in water absorbs with its most prominent peak at 3.52 eV, where its cross-section for each volume is 49 μm² per μm³ and ε is −2.4 + 5.6i for the polarisation that absorbs most. The sphere's plasmon needs ε₁ near −3.5 and a small ε₂.", "From 0.68 eV to 2.92 eV, ε₁ is negative for one polarisation and positive for another, and that is the widest of several such stretches. But to count as hyperbolic it has to be larger in size than ε₂ in both, and no such range is 0.05 eV wide. Within that stretch it comes nearest at 0.95 eV, where ε is −5.0 + 37i along a, 14 + 24i along b and −15 + 26i along c.", "The remaining notes are on the crystal's structure and ground state.", "Started from a learned potential's guess instead, DFT relaxes the crystal into another form, with space group Cmmm and 16.67 Å³ per atom, which is 12 meV per atom lower.", "The crystal lies 12 meV per atom above another structure of this formula, one from Alexandria in space group Cmmm too, with much the same sites."]}, "run_times": {"this_property": ["r²SCAN single point with independent-particle optics (5 atoms, 720 k-points, 360-point k-mesh for the optics, 62 bands, k·p interpolation between the k-points): 40 s on 4 vCPUs (Intel Xeon)."]}}